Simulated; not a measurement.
{"formula": "SrMg3SiN4", "space_group": "I4_1/a", "property": "effective masses", "method": {"name": "r²SCAN without spin–orbit coupling or phonons, as the bare bands' conductivity masses, averaged over each edge's carriers at 300 K", "program": "The DFT code and BoltzTraP2 26.3.1", "known_error": "In our tests against HSE06 with spin–orbit coupling, r²SCAN's mean masses were 8% off for the electrons of 12 semiconductors and 13% off for the holes of nine, which were mostly too light."}, "notes": ["A carrier's mass is the harmonic mean over directions.", "The distance to the next band is the least at one k-point, among the states within 0.1 eV of the edge.", "Coordinates of k are in the reciprocal axes of the conventional cell.", "The remaining notes are on the crystal's structure and ground state.", "The gap in r²SCAN is typically 20 to 30% too narrow, by our tests."], "structure": {"origin_choice": 2, "cell": {"a": 11.519, "c": 13.543}, "sites": [["Sr", "16f", 0.2393, 0.0113, 0.3248], ["Mg", "16f", 0.0032, 0.3898, 0.8204], ["Mg", "16f", 0.0213, 0.4104, 0.5604], ["Mg", "16f", 0.0264, 0.4044, 0.0621], ["Si", "16f", 0.0358, 0.427, 0.3064], ["N", "16f", 0.0436, 0.096, 0.4171], ["N", "16f", 0.0531, 0.0767, 0.2001], ["N", "16f", 0.0804, 0.0749, 0.6856], ["N", "16f", 0.0934, 0.086, 0.9485]], "relaxed_in": "r²SCAN", "starting_structure": "a measured one from the Crystallography Open Database"}, "values": {"electron_mass_mₑ": 0.35, "electron_masses_by_direction_mₑ": {"in the ab plane": 0.34, "along c": 0.37}, "electron_density_of_states_mass_mₑ": 0.34, "effective_density_of_conduction_states_at_300_K_per_cm3": 4.9e+18, "conduction_bottom_at": "Γ", "distance_to_the_next_conduction_band_eV": 0.22, "hole_mass_mₑ": 2.5, "hole_masses_by_direction_mₑ": {"in the ab plane": 2.9, "along c": 2.0}, "hole_density_of_states_mass_mₑ": 4.1, "effective_density_of_valence_states_at_300_K_per_cm3": 2.1e+20, "valence_top_at": "near k = (0, 0, 0.83)", "distance_to_the_next_valence_band_eV": 0.0}, "ground_state": {"method": "r²SCAN", "program": "dft", "energy_above_hull_meV_per_atom": 0, "magnetic_order": "none"}, "run_times": {"this_property": ["r²SCAN single point with band energies, 7 runs (72 atoms, 16 k-points): from 14 s (bands at 1 k-point) to 5.1 min (bands at 320 k-points) on 16 vCPUs (AMD EPYC), summing to 16 min.", "BoltzTraP2, band interpolation and Boltzmann transport (72 atoms, 14 bands, 378 irreducible k-points): 8 s on 4 vCPUs (Intel Xeon).", "Together these used 4.2 vCPU-hours."]}}